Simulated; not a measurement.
{"subject": "A step of wet etching: the B–O bond of B(OH)₂–OSi(OH)₃, attacked in water by NH₃, with 3 further water molecules", "context": "The cluster is a free molecule that stands for one site of borosilicate glass, with no lattice to hold it. The etchant is met in ammonia and the SC-1 clean. Clusters and etchants are crossed systematically, so this needn't be a workable etch, and one step's rate isn't a film's etch rate.", "cluster_smiles": "O[Si](O)(O)[O:2][B:1](O)O", "etchant_smiles": "[NH3:3]", "numbered_atoms": "1 is the centre, 2 leaves it, and 3 or an atom like it attacks. Protons on N, O, S and halogens are free to move, so the names are of the starting forms.", "total_charge": 0, "method": {"search": "A learned potential (OrbMol-v2), with a correction for the solvent that we fitted to DFT, searched at random for the complexes, intermediates and saddles, with protons passing directly or by way of the other molecules. It kept only paths on which the named etchant breaks the named bond, though a water may bind the centre too, and which leave the cluster's other bonds whole. So an attack by another of the molecules, on another bond or on a capping group may be faster. Most of that search ran on a quicker network that we taught to copy the potential, which then refined the lowest. All structures are closed shells, so no path by way of radicals, or of the solid's own electrons and holes, was searched.", "structures_and_vibrations": "B3LYP-D4 in PySCF, in a C-PCM continuum of water with SMD's radii (but at least 2 Å for metals), then converged the lowest candidates, followed each saddle downhill to both its ends by relaxations in short steps, and gave the vibrations, by differences of its forces. Its basis is def2-SVP on H to F, and def2-TZVP on heavier atoms without the main groups' f functions, with diffuse functions on N, chalcogens and halogens. Every structure, vibration and energy here is from DFT or beyond. ", "energies": "Final energies are single points by PySCF, in the def2-TZVPD basis with density fitting, in SMD's continuum of water at 25 °C, with SMD18's radii for Br and I and at least 2 Å for each metal. Elements past Kr have def2's scalar-relativistic core potentials, and there is no other relativity, no spin–orbit coupling and no counterpoise correction. The second continuum is C-PCM, with 1.2 times the van der Waals radii (1.32 Å for H, and at least 2.4 Å for metals) and no surface tensions. The values in a vacuum are on the same structures. There most ions with two or more negative charges don't bind their last electrons, which only the basis holds in. CCSD(T) is a composite estimate of its basis limit in a vacuum, with ωB97M-V's solvation energy added: Hartree–Fock in quadruple zeta, MP2's correlation extrapolated from triple and quadruple zeta (both by PySCF), and Psi4's DLPNO-CCSD(T) less its local MP2 in triple zeta, with its normal cut-offs, but for a tight one on pairs and looser ones on triples. The bases are jun-cc-pV(n+d)Z for H, B to F and Al to Cl, cc-pwCVnZ for the d block, and aug-cc-pwCVnZ less its highest diffuse shell for the heavier p block, with core potentials from Cu on. The d block's outer cores and the heavier p block's d shells are correlated, and other cores are frozen. On 14 small reactions of ours, the local approximation was 0.014 eV (0.6% of their mean size) from canonical CCSD(T) on average, and at most 0.04 eV (3%), and bound every complex a little too weakly.", "charges_and_bond_orders": "Charges, Wiberg's bond orders (both in intrinsic atomic orbitals) and frontier levels are ωB97M-V's in SMD. Atoms are numbered by their lines in that point's own structure, and angles are in degrees.", "free_energies": "A free energy adds to each method's energy the zero-point and thermal terms of a rigid rotor and harmonic oscillator, with Grimme's free-rotor entropy for soft modes, at 1 mol/L. Each state is the lowest arrangement that was found for it, with no symmetry number or entropy of conformers, so values are for one bond. Changes of conformer and of hydrogen bonds, the moves of protons away from an intermediate's centre or within the reactants' and products' complexes, and a metal's uptake of water are all taken to be fast.", "barriers_and_rates": "The barrier is the largest rise in free energy along the path, from the separate reactants, their complex, or any intermediate that is reached before that rise's top. B3LYP-D4, with estimated thermal terms, judges which minima off the path are so reached. But where such a minimum seemed deep enough to raise the barrier, and its way in lay within about 30 kJ/mol of that top, ωB97M-V at 25 °C settles it for all methods. Every method's barrier is along the path that is lowest by ωB97M-V, which needn't be its own lowest. Rates are Eyring's, with no tunnelling or recrossing. The continuum is that of pure water at 25 °C at every temperature, which is a rough stand-in for a hot or concentrated bath, and its own entropy is counted in the energy. Bringing molecules together costs a gas's entropy here, so a barrier from the separate reactants probably grows too fast with temperature, by roughly 15 kJ/mol in 100 K, and these rates give no reliable activation energy."}, "known_errors": "These calculations missed their check against measurements, in every method. On 31 measured rates of molecules in water, ωB97M-V's barriers are 13 kJ/mol (17%) off on average, which is over a hundredfold in rate. It orders 49 of 53 clearly different pairs of molecules' rates rightly, but its differences are about as far off as the measured ones are large. Against 19 etch rates of Si, Ge and their compounds, each taken as one site's barrier, it's 27 kJ/mol (30%) off, and orders only 16 of 21 clear pairs rightly, so it doesn't predict selectivities. Its 22 activation energies are 30 kJ/mol (51%) too low on average. No molecule tested an oxidation, fluoride's attack on Si, or any bond of Si or Ge but Si–O, and nothing tested HfO₂, ZrO₂, a low-k film or any III–V compound but AlN. For four reactions of fluoroborates, ωB97M-V's barriers are 16 kJ/mol (17%) off on average. In our own tests, three new searches in place of the one, with an earlier and less thorough way of following them up, moved 102 barriers by 4 kJ/mol (6%) on average, 13 of them by over 10, and by at most 26. Converging and vibrating the structures again in a triple-zeta basis on every atom moved 21 smaller cases' barriers by 1.2 kJ/mol (1.4%) on average, and by at most 4. The forces leave out the grid's response. Adding it, on a finer grid, moved 34 structures' free energies by 0.3 kJ/mol on average (0.4% of a typical barrier), and by at most 3.", "separate_reactants": {"about": "The zero of every level is the cluster alone at 1 mol/L, and the etchant together with its waters at 1 mol/L, each in the continuum.", "cluster": {"centre": "B2", "centre's_charge": 0.99, "centre's_neighbours": [{"atoms": "B2–O4", "group": "O(Si), which leaves", "length_ang": 1.375, "bond_order": 0.94, "charge": -0.89, "hydrogen_bonds_accepted": 0}, {"atoms": "B2–O1", "group": "OH", "length_ang": 1.367, "bond_order": 1.01, "charge": -0.75, "hydrogen_bonds_accepted": 0, "angle_from_the_leaving_atom": 121}, {"atoms": "B2–O3", "group": "OH", "length_ang": 1.369, "bond_order": 1.0, "charge": -0.75, "hydrogen_bonds_accepted": 0, "angle_from_the_leaving_atom": 119}], "highest_filled_eV": -11.565, "lowest_empty_eV": 0.49}, "etchant_with_its_waters": {"molecules": "NH₃ + 3 H₂O", "highest_filled_eV": -10.594, "imaginary_modes_counted_as_real_per_cm": ["14i"]}}, "mechanism": "associative: the centre takes a new group, and the bond breaks afterwards", "lowest_path_found": [{"point": "the reactants' complex", "molecules": "BSiH₄O₆⁻ + NH₄⁺ + 3 H₂O", "free_energy_at_25_C_kJ_per_mol": {"ωB97M-V": 23.0, "PBE0-D3(BJ)": 13.8, "r²SCAN-D4": 10.2, "LC-ωPBE-D3(BJ)": 22.6, "ωB97M-V in C-PCM": 25.0}, "energy_without_thermal_terms_by_ωB97M-V_kJ_per_mol": -53.7, "centre": "B6", "centre's_charge": 0.95, "centre's_neighbours": [{"atoms": "B6–O5", "group": "O(Si), which leaves", "length_ang": 1.365, "bond_order": 0.98, "charge": -0.88, "hydrogen_bonds_accepted": 0}, {"atoms": "B6–O7", "group": "OH", "length_ang": 1.367, "bond_order": 1.02, "charge": -0.77, "hydrogen_bonds_accepted": 0, "angle_from_the_leaving_atom": 126}, {"atoms": "B6–O8", "group": "OH", "length_ang": 1.381, "bond_order": 0.98, "charge": -0.75, "hydrogen_bonds_accepted": 0, "angle_from_the_leaving_atom": 116}]}, {"point": "saddle 1", "what": "Between the two ends of its descents, B6–N9 forms.", "unstable_mode_per_cm": "64i", "that_mode_mostly_changes": ["B6–N9"], "free_energy_at_25_C_kJ_per_mol": {"ωB97M-V": 38.0, "PBE0-D3(BJ)": 40.5, "r²SCAN-D4": 37.2, "LC-ωPBE-D3(BJ)": 45.3, "ωB97M-V in C-PCM": 35.8}, "energy_without_thermal_terms_by_ωB97M-V_kJ_per_mol": -28.4, "centre": "B6", "centre's_charge": 0.94, "centre's_neighbours": [{"atoms": "B6–O5", "group": "O(Si), which leaves", "length_ang": 1.375, "bond_order": 0.93, "charge": -0.87, "hydrogen_bonds_accepted": 0}, {"atoms": "B6–O7", "group": "OH", "length_ang": 1.388, "bond_order": 0.94, "charge": -0.72, "hydrogen_bonds_accepted": 1, "angle_from_the_leaving_atom": 118}, {"atoms": "B6–O8", "group": "OH", "length_ang": 1.369, "bond_order": 1.01, "charge": -0.77, "hydrogen_bonds_accepted": 0, "angle_from_the_leaving_atom": 121}, {"atoms": "B6–N9", "group": "NH₃", "length_ang": 2.628, "bond_order": 0.11, "charge": -0.84, "hydrogen_bonds_accepted": 0, "angle_from_the_leaving_atom": 92}]}, {"point": "intermediate 1", "what": "an adduct", "molecules": "BSiH₈NO₆ + 3 H₂O", "free_energy_at_25_C_kJ_per_mol": {"ωB97M-V": 6.6, "PBE0-D3(BJ)": 3.5, "r²SCAN-D4": 1.6, "LC-ωPBE-D3(BJ)": 3.7, "ωB97M-V in C-PCM": 8.9}, "energy_without_thermal_terms_by_ωB97M-V_kJ_per_mol": -76.9, "centre": "B6", "centre's_charge": 0.86, "centre's_neighbours": [{"atoms": "B6–O5", "group": "O(Si), which leaves", "length_ang": 1.45, "bond_order": 0.81, "charge": -0.91, "hydrogen_bonds_accepted": 0}, {"atoms": "B6–O7", "group": "OH", "length_ang": 1.458, "bond_order": 0.81, "charge": -0.78, "hydrogen_bonds_accepted": 1, "angle_from_the_leaving_atom": 115}, {"atoms": "B6–O8", "group": "OH", "length_ang": 1.46, "bond_order": 0.81, "charge": -0.76, "hydrogen_bonds_accepted": 1, "angle_from_the_leaving_atom": 108}, {"atoms": "B6–N9", "group": "NH₃", "length_ang": 1.624, "bond_order": 0.61, "charge": -0.66, "hydrogen_bonds_accepted": 0, "angle_from_the_leaving_atom": 107}]}, {"point": "saddle 2", "what": "Between the two ends of its descents, H21 moves from O1 to O10, H22 moves from O10 to O11 and H24 moves from O11 to O5.", "unstable_mode_per_cm": "616i", "that_mode_mostly_changes": ["O5–H24", "O11–H24"], "free_energy_at_25_C_kJ_per_mol": {"ωB97M-V": 86.8, "PBE0-D3(BJ)": 76.2, "r²SCAN-D4": 70.5, "LC-ωPBE-D3(BJ)": 78.7, "ωB97M-V in C-PCM": 100.7}, "energy_without_thermal_terms_by_ωB97M-V_kJ_per_mol": 12.2, "centre": "B6", "centre's_charge": 0.88, "centre's_neighbours": [{"atoms": "B6–O5", "group": "O(Si), which leaves", "length_ang": 1.499, "bond_order": 0.7, "charge": -0.81, "hydrogen_bonds_accepted": 1}, {"atoms": "B6–O7", "group": "OH", "length_ang": 1.445, "bond_order": 0.84, "charge": -0.76, "hydrogen_bonds_accepted": 1, "angle_from_the_leaving_atom": 107}, {"atoms": "B6–O8", "group": "OH", "length_ang": 1.438, "bond_order": 0.87, "charge": -0.78, "hydrogen_bonds_accepted": 1, "angle_from_the_leaving_atom": 113}, {"atoms": "B6–N9", "group": "NH₃", "length_ang": 1.61, "bond_order": 0.63, "charge": -0.66, "hydrogen_bonds_accepted": 0, "angle_from_the_leaving_atom": 105}], "other_changing_bonds": [{"atoms": "O1–H21", "length_ang": 1.522, "bond_order": 0.2}, {"atoms": "O5–H24", "length_ang": 1.215, "bond_order": 0.4}, {"atoms": "O10–H21", "length_ang": 1.031, "bond_order": 0.65}, {"atoms": "O10–H22", "length_ang": 1.539, "bond_order": 0.19}, {"atoms": "O11–H22", "length_ang": 1.03, "bond_order": 0.65}, {"atoms": "O11–H24", "length_ang": 1.203, "bond_order": 0.42}]}, {"point": "intermediate 2", "what": "an adduct", "molecules": "BSiH₈NO₆ + 3 H₂O", "free_energy_at_25_C_kJ_per_mol": {"ωB97M-V": 82.8, "PBE0-D3(BJ)": 77.5, "r²SCAN-D4": 74.4, "LC-ωPBE-D3(BJ)": 79.9, "ωB97M-V in C-PCM": 91.0}, "energy_without_thermal_terms_by_ωB97M-V_kJ_per_mol": -2.9, "centre": "B6", "centre's_charge": 0.9, "centre's_neighbours": [{"atoms": "B6–O5", "group": "OH(Si), which leaves", "length_ang": 1.573, "bond_order": 0.58, "charge": -0.76, "hydrogen_bonds_accepted": 0}, {"atoms": "B6–O7", "group": "OH", "length_ang": 1.419, "bond_order": 0.9, "charge": -0.81, "hydrogen_bonds_accepted": 0, "angle_from_the_leaving_atom": 109}, {"atoms": "B6–O8", "group": "OH", "length_ang": 1.423, "bond_order": 0.9, "charge": -0.79, "hydrogen_bonds_accepted": 0, "angle_from_the_leaving_atom": 110}, {"atoms": "B6–N9", "group": "NH₃", "length_ang": 1.602, "bond_order": 0.63, "charge": -0.68, "hydrogen_bonds_accepted": 0, "angle_from_the_leaving_atom": 104}]}, {"point": "saddle 3", "what": "Between the two ends of its descents, B6–O5 breaks.", "unstable_mode_per_cm": "178i", "that_mode_mostly_changes": ["O5–B6"], "free_energy_at_25_C_kJ_per_mol": {"ωB97M-V": 97.3, "PBE0-D3(BJ)": 90.9, "r²SCAN-D4": 88.4, "LC-ωPBE-D3(BJ)": 95.5, "ωB97M-V in C-PCM": 102.0}, "energy_without_thermal_terms_by_ωB97M-V_kJ_per_mol": 20.3, "centre": "B6", "centre's_charge": 0.93, "centre's_neighbours": [{"atoms": "B6–O5", "group": "OH(Si), which leaves", "length_ang": 1.963, "bond_order": 0.29, "charge": -0.81, "hydrogen_bonds_accepted": 0}, {"atoms": "B6–O7", "group": "OH", "length_ang": 1.381, "bond_order": 0.99, "charge": -0.75, "hydrogen_bonds_accepted": 0, "angle_from_the_leaving_atom": 102}, {"atoms": "B6–O8", "group": "OH", "length_ang": 1.371, "bond_order": 1.02, "charge": -0.77, "hydrogen_bonds_accepted": 0, "angle_from_the_leaving_atom": 104}, {"atoms": "B6–N9", "group": "NH₃", "length_ang": 1.554, "bond_order": 0.7, "charge": -0.69, "hydrogen_bonds_accepted": 0, "angle_from_the_leaving_atom": 94}]}, {"point": "the products' complex", "molecules": "SiH₄O₄ + BH₆NO₃ + 2 H₂O", "free_energy_at_25_C_kJ_per_mol": {"ωB97M-V": 16.5, "PBE0-D3(BJ)": 10.7, "r²SCAN-D4": 10.8, "LC-ωPBE-D3(BJ)": 13.1, "ωB97M-V in C-PCM": 18.1}, "energy_without_thermal_terms_by_ωB97M-V_kJ_per_mol": -64.8, "centre": "B6", "centre's_charge": 0.9, "centre's_neighbours": [{"atoms": "B6–O5", "group": "OH(Si), which leaves", "length_ang": 3.484, "bond_order": 0, "charge": -0.92, "hydrogen_bonds_accepted": 1}, {"atoms": "B6–O7", "group": "OH", "length_ang": 1.447, "bond_order": 0.86, "charge": -0.81, "hydrogen_bonds_accepted": 0}, {"atoms": "B6–O8", "group": "OH", "length_ang": 1.464, "bond_order": 0.79, "charge": -0.76, "hydrogen_bonds_accepted": 1}, {"atoms": "B6–N9", "group": "NH₃", "length_ang": 1.619, "bond_order": 0.6, "charge": -0.69, "hydrogen_bonds_accepted": 0}, {"atoms": "B6–O12", "group": "OH", "length_ang": 1.46, "bond_order": 0.8, "charge": -0.76, "hydrogen_bonds_accepted": 1}]}], "barrier": {"at_25_C_kJ_per_mol": {"ωB97M-V": 97.3, "PBE0-D3(BJ)": 90.9, "r²SCAN-D4": 88.4, "LC-ωPBE-D3(BJ)": 95.5, "ωB97M-V in C-PCM": 102.0}, "range_over_the_methods_kJ_per_mol": 13.6, "that_range_as_percent_of_ωB97M-V's_barrier": 14, "by_ωB97M-V_it_runs": "from the separate reactants to saddle 3", "its_parts_by_ωB97M-V_kJ_per_mol": {"energy_in_a_vacuum": 31.9, "the_continuum": -11.5, "zero_point_energy": 16.4, "thermal_enthalpy": -6.3, "minus_T_times_entropy": 66.9}, "the_same_rise_by_the_structures'_B3LYP-D4_kJ_per_mol": 80.4}, "rates": [{"celsius": 25, "barrier_by_ωB97M-V_kJ_per_mol": 97.3, "log10_of_the_rate_per_second_with_1_mol_per_L_of_etchant": {"ωB97M-V": -4.2, "PBE0-D3(BJ)": -3.1, "r²SCAN-D4": -2.7, "LC-ωPBE-D3(BJ)": -3.9, "ωB97M-V in C-PCM": -5.1}, "log10_of_the_dilute_rate_constant_from_the_separate_reactants_by_ωB97M-V_L_per_mol_s": -4.2}, {"celsius": 80, "barrier_by_ωB97M-V_kJ_per_mol": 109.4, "log10_of_the_rate_per_second_with_1_mol_per_L_of_etchant": {"ωB97M-V": -3.3, "PBE0-D3(BJ)": -2.4, "r²SCAN-D4": -2.0, "LC-ωPBE-D3(BJ)": -3.1, "ωB97M-V in C-PCM": -4.0}}], "another_path": {"mechanism": "associative: the centre takes a new group, and the bond breaks afterwards", "points": ["the reactants' complex", "saddle 1", "intermediate 1", {"point": "saddle 4", "what": "Between the two ends of its descents, B6–O5 breaks.", "unstable_mode_per_cm": "168i", "that_mode_mostly_changes": ["O5–B6"], "free_energy_at_25_C_kJ_per_mol": {"ωB97M-V": 99.3, "PBE0-D3(BJ)": 96.3, "r²SCAN-D4": 91.6, "LC-ωPBE-D3(BJ)": 102.1, "ωB97M-V in C-PCM": 103.1}, "energy_without_thermal_terms_by_ωB97M-V_kJ_per_mol": 24.8, "centre": "B6", "centre's_charge": 0.92, "centre's_neighbours": [{"atoms": "B6–O5", "group": "O(Si), which leaves", "length_ang": 2.334, "bond_order": 0.16, "charge": -1.06, "hydrogen_bonds_accepted": 1}, {"atoms": "B6–O7", "group": "OH", "length_ang": 1.351, "bond_order": 1.08, "charge": -0.74, "hydrogen_bonds_accepted": 0, "angle_from_the_leaving_atom": 99}, {"atoms": "B6–O8", "group": "OH", "length_ang": 1.36, "bond_order": 1.05, "charge": -0.73, "hydrogen_bonds_accepted": 1, "angle_from_the_leaving_atom": 101}, {"atoms": "B6–N9", "group": "NH₃", "length_ang": 1.55, "bond_order": 0.7, "charge": -0.68, "hydrogen_bonds_accepted": 0, "angle_from_the_leaving_atom": 84}]}, "the products' complex"], "barrier_at_25_C_kJ_per_mol": {"ωB97M-V": 99.3, "PBE0-D3(BJ)": 96.3, "r²SCAN-D4": 91.6, "LC-ωPBE-D3(BJ)": 102.1, "ωB97M-V in C-PCM": 103.1}}, "other_minima": [{"point": "intermediate 3", "what": "an adduct", "molecules": "BSiH₆O₇⁻ + NH₄⁺ + 2 H₂O", "free_energy_at_25_C_kJ_per_mol": {"ωB97M-V": 16.7, "PBE0-D3(BJ)": 14.9, "r²SCAN-D4": 10.0, "LC-ωPBE-D3(BJ)": 14.6, "ωB97M-V in C-PCM": 20.3}, "energy_without_thermal_terms_by_ωB97M-V_kJ_per_mol": -63.6, "centre": "B6", "centre's_charge": 0.87, "centre's_neighbours": [{"atoms": "B6–O5", "group": "O(Si), which leaves", "length_ang": 1.488, "bond_order": 0.73, "charge": -0.93, "hydrogen_bonds_accepted": 0}, {"atoms": "B6–O7", "group": "OH", "length_ang": 1.466, "bond_order": 0.82, "charge": -0.82, "hydrogen_bonds_accepted": 0, "angle_from_the_leaving_atom": 111}, {"atoms": "B6–O8", "group": "OH", "length_ang": 1.474, "bond_order": 0.77, "charge": -0.79, "hydrogen_bonds_accepted": 1, "angle_from_the_leaving_atom": 113}, {"atoms": "B6–O10", "group": "OH", "length_ang": 1.486, "bond_order": 0.75, "charge": -0.78, "hydrogen_bonds_accepted": 1, "angle_from_the_leaving_atom": 104}]}], "net_reaction": {"about": "That bond's reaction with the neutral reagent, between separate molecules in the continuum with no explicit water, each at 1 mol/L but for water, which is pure. Against eight measured equilibria, ωB97M-V's net reactions are 28 kJ/mol (109%) too favourable for the four in which HF replaces a borate's OH, and 6 (47%) off on average for the rest.", "smiles": "N + OB(O)O[Si](O)(O)O >> NB(O)O + O[Si](O)(O)O", "free_energy_at_25_C_kJ_per_mol": {"ωB97M-V": 17.4, "PBE0-D3(BJ)": 14.5, "r²SCAN-D4": 18.5, "LC-ωPBE-D3(BJ)": 14.0, "CCSD(T)": 18.1, "ωB97M-V in C-PCM": 23.4}, "energy_without_thermal_terms_by_ωB97M-V_kJ_per_mol": 24.4}, "other_saddles_or_held_points": {"about": "These are the structures' own B3LYP-D4 energies, with no thermal terms, above the reactants' complex. None is on the paths above.", "list": [{"between": ["the reactants' complex", "an adduct"], "is_a_saddle": true, "energy_kJ_per_mol": 41.7, "changing_bonds_ang": ["B–O 1.93"]}, {"between": ["intermediate 3", "an adduct"], "is_a_saddle": true, "energy_kJ_per_mol": 44.5, "changing_bonds_ang": ["O–H 1.48", "O–H 1.23", "O–H 1.20", "O–H 1.05"]}, {"between": ["intermediate 3", "a side reaction's product"], "is_a_saddle": true, "energy_kJ_per_mol": 64.6, "changing_bonds_ang": ["O–B 2.31"]}, {"between": ["intermediate 1", "an adduct"], "is_a_saddle": true, "energy_kJ_per_mol": 91.3, "changing_bonds_ang": ["N–H 1.45", "O–H 1.08", "O–H 1.39", "O–H 1.11"]}, {"between": ["the products' complex", "an adduct"], "is_a_saddle": true, "energy_kJ_per_mol": 99.0, "changing_bonds_ang": ["O–B 1.82"]}, {"between": ["intermediate 1", "an adduct"], "is_a_saddle": true, "energy_kJ_per_mol": 101.7, "changing_bonds_ang": ["O–H 1.22", "O–H 1.19", "O–H 1.03", "O–H 1.53", "O–H 1.04"]}]}, "starts_in_the_search": 9260, "series": ["B–OSi(OH)₃, with OH or F on the centre, in which what changes is the number of F groups on the centre", "B(OH)₂ bound to a bridge, in which what changes is the group that leaves", "B(OH)₂–OSi(OH)₃ with each etchant"], "structures_ang": {"the separate cluster": ["O 2.422 1.452 0.560", "B 1.533 0.458 0.258", "O 1.956 -0.838 0.142", "O 0.203 0.745 0.060", "Si -1.135 -0.137 -0.262", "O -1.400 -1.011 1.094", "O -0.992 -1.056 -1.603", "O -2.360 0.864 -0.652", "H 2.009 2.328 0.617", "H 2.907 -0.954 0.293", "H -2.158 -1.614 1.121", "H -0.351 -1.783 -1.606", "H -2.633 1.546 -0.021"], "the reactants' complex": ["O 2.755 -0.018 -2.374", "Si 1.393 0.314 -1.502", "O 0.462 -0.965 -1.396", "O 0.708 1.628 -2.234", "O 1.917 0.789 0.001", "B 1.469 1.240 1.209", "O 0.229 1.763 1.452", "O 2.361 1.149 2.259", "N 0.483 -2.262 0.925", "O -2.083 -0.571 -0.959", "O -2.087 -1.266 1.692", "O -1.503 2.033 -0.638", "H 3.390 0.702 -2.503", "H 0.526 -3.280 0.815", "H -0.114 1.950 -1.803", "H -0.384 1.854 0.684", "H 2.000 1.499 3.087", "H -0.422 -1.996 1.368", "H 0.537 -1.772 -0.036", "H 1.260 -1.961 1.520", "H -1.117 -0.765 -1.203", "H -2.632 -0.946 -1.663", "H -2.771 -1.917 1.909", "H -2.234 -1.043 0.740", "H -1.934 1.150 -0.777", "H -2.211 2.690 -0.572"], "saddle 1": ["O -0.414 -1.864 1.568", "Si -0.006 -0.301 1.799", "O 1.614 -0.206 1.922", "O -0.672 0.305 3.174", "O -0.552 0.674 0.623", "B -1.214 0.800 -0.575", "O -2.465 0.212 -0.701", "O -0.812 1.713 -1.512", "N 0.130 -1.199 -1.626", "O 1.792 2.539 -1.081", "O 2.893 0.078 -0.422", "O -2.893 -2.202 0.560", "H -1.338 -2.058 1.260", "H 2.139 -0.146 1.079", "H -0.507 -0.161 4.007", "H -2.880 0.386 -1.559", "H 0.097 2.052 -1.346", "H -0.088 -2.088 -1.171", "H 1.114 -1.001 -1.430", "H 0.053 -1.355 -2.633", "H 2.180 3.010 -1.836", "H 1.870 3.157 -0.336", "H 2.586 0.973 -0.699", "H 3.858 0.146 -0.360", "H -3.601 -2.119 1.217", "H -2.884 -1.343 0.078"], "intermediate 1": ["O -0.161 2.089 1.945", "Si 0.243 1.968 0.363", "O -0.064 3.484 -0.193", "O 1.836 1.630 0.175", "O -0.658 0.884 -0.435", "B -1.040 -0.494 -0.201", "O -0.107 -1.271 0.606", "O -1.348 -1.091 -1.497", "N -2.400 -0.474 0.687", "O 0.145 -0.337 3.137", "O 0.825 -0.743 -3.112", "O 2.292 -0.839 -0.839", "H -0.035 1.268 2.486", "H 0.184 3.689 -1.106", "H -2.770 -1.417 0.847", "H -0.011 -0.884 -2.597", "H -1.493 -2.045 -1.420", "H 0.773 -1.299 0.178", "H -3.133 0.067 0.217", "H -2.251 -0.048 1.609", "H 1.042 -0.494 3.470", "H 0.109 -0.788 2.253", "H 1.892 -0.859 -1.748", "H 0.882 -1.497 -3.717", "H 2.077 0.746 -0.199", "H 3.170 -1.244 -0.910"], "saddle 2": ["O 0.273 -2.132 -1.829", "Si -0.129 -0.619 -1.702", "O 0.661 0.321 -2.815", "O -1.738 -0.269 -1.843", "O 0.307 -0.012 -0.171", "B 0.256 1.423 0.257", "O -0.620 1.487 1.405", "O -0.053 2.321 -0.824", "N 1.765 1.783 0.688", "O 0.722 -3.685 0.143", "O 0.813 -1.586 1.593", "O -2.885 0.124 0.622", "H -0.065 -4.226 0.306", "H 0.548 1.270 -2.630", "H -2.234 -0.161 -0.995", "H -0.777 2.396 1.696", "H -1.009 2.416 -0.941", "H 2.115 1.147 1.413", "H 2.409 1.722 -0.108", "H 1.833 2.737 1.061", "H 0.508 -3.109 -0.685", "H 0.807 -2.502 1.123", "H -3.651 0.717 0.612", "H 0.570 -0.792 0.723", "H -2.143 0.664 0.989", "H 1.718 -1.434 1.913"], "intermediate 2": ["O -0.593 1.431 2.024", "Si 0.424 1.656 0.761", "O -0.142 2.203 -0.602", "O 1.671 2.485 1.437", "O 1.000 0.047 0.439", "B 1.553 -0.472 -0.938", "O 1.825 0.648 -1.767", "O 2.645 -1.359 -0.729", "N 0.354 -1.364 -1.518", "O -2.408 -0.478 1.151", "O -1.939 0.431 -1.377", "O -0.105 -1.853 1.748", "H -1.347 0.820 1.854", "H -1.326 1.203 -1.165", "H 2.251 2.981 0.840", "H 1.122 1.329 -1.666", "H 3.451 -0.876 -0.499", "H 0.600 -1.719 -2.447", "H 0.648 -0.706 1.042", "H -0.522 -0.818 -1.610", "H -1.032 -1.530 1.642", "H -3.334 -0.555 1.426", "H -2.587 0.752 -2.020", "H -2.416 -0.208 0.198", "H 0.151 -2.178 -0.928", "H 0.057 -1.869 2.704"], "saddle 3": ["O -1.111 0.082 2.298", "Si 0.286 0.503 1.547", "O 0.142 1.395 0.247", "O 1.183 1.094 2.790", "O 1.040 -0.915 0.987", "B 0.687 -1.836 -0.710", "O 1.796 -2.650 -0.834", "O -0.549 -2.397 -0.520", "N 0.795 -0.546 -1.571", "O -2.170 1.636 -1.008", "O 2.118 2.995 -0.591", "O -2.627 -0.758 0.136", "H -1.798 -0.266 1.684", "H 1.391 2.393 -0.270", "H 2.054 1.466 2.584", "H 1.652 -3.529 -0.454", "H -1.314 -1.790 -0.377", "H 1.759 -0.382 -1.881", "H 1.272 -1.593 1.641", "H 0.493 0.305 -1.022", "H -3.529 -1.109 0.096", "H -1.297 1.640 -0.515", "H 2.831 2.396 -0.856", "H -2.680 2.373 -0.640", "H 0.210 -0.615 -2.411", "H -2.634 0.110 -0.351"], "the products' complex": ["O -2.094 -3.005 1.178", "Si -1.135 -1.676 1.288", "O -2.132 -0.410 1.055", "O -0.445 -1.717 2.766", "O 0.062 -1.657 0.162", "B -0.518 1.088 -1.904", "O -0.948 1.821 -3.076", "O -0.559 -0.369 -2.043", "N 1.023 1.545 -1.702", "O 2.154 0.054 0.610", "O 1.404 0.197 3.255", "O -1.254 1.389 -0.680", "H -1.727 -3.857 1.457", "H -1.832 0.301 0.421", "H 0.216 -1.009 2.992", "H -1.868 1.612 -3.290", "H -0.184 -0.668 -2.883", "H 1.460 1.075 -0.890", "H 1.593 1.326 -2.526", "H 1.097 2.557 -1.551", "H 1.498 -0.668 0.450", "H 3.023 -0.341 0.444", "H 1.768 0.264 2.339", "H -0.163 -1.247 -0.728", "H 1.005 1.062 3.434", "H -1.444 2.331 -0.579"], "saddle 4": ["O -1.398 -2.097 -0.983", "Si -0.806 -1.783 0.550", "O -1.951 -2.440 1.550", "O 0.523 -2.769 0.658", "O -0.468 -0.262 0.810", "B 1.323 0.523 -0.466", "O 0.654 1.345 -1.304", "O 1.908 -0.642 -0.854", "N 1.834 1.054 0.898", "O 0.569 -1.736 -2.920", "O -1.974 1.750 1.411", "O -0.415 3.423 -0.013", "H -2.172 -1.583 -1.258", "H -1.887 -2.225 2.492", "H 1.320 -2.346 0.291", "H 0.265 2.160 -0.884", "H 1.539 -1.001 -1.705", "H 1.803 2.077 0.980", "H 1.191 0.656 1.600", "H 2.788 0.740 1.112", "H 0.911 -2.591 -3.220", "H -0.190 -1.954 -2.330", "H -1.418 0.923 1.209", "H -1.933 1.861 2.373", "H -1.051 2.900 0.548", "H -0.965 4.016 -0.547"], "intermediate 3": ["O -1.118 0.271 2.012", "Si -1.721 -0.255 0.586", "O -3.249 0.354 0.599", "O -1.790 -1.915 0.543", "O -0.893 0.219 -0.693", "B 0.365 -0.108 -1.417", "O 0.110 -1.064 -2.499", "O 1.398 -0.685 -0.539", "N 0.784 2.877 0.234", "O 0.839 1.209 -1.915", "O 1.553 0.603 1.758", "O 0.573 -3.320 0.129", "H 1.365 3.718 0.163", "H -0.135 0.376 2.063", "H -2.300 -2.360 1.237", "H -0.637 -0.769 -3.037", "H 1.137 2.260 0.990", "H -0.183 3.152 0.439", "H 1.215 -1.629 -0.357", "H -3.849 0.082 -0.111", "H 1.613 0.064 0.911", "H 0.819 2.316 -0.668", "H 1.689 1.118 -2.369", "H 2.243 0.278 2.355", "H -0.319 -2.925 0.256", "H 0.492 -3.865 -0.669"]}, "run_times": ["search by a learned potential (OrbMol-v2) plus a model of solvation (26 atoms): 932 s on 32 vCPUs (AMD EPYC).", "convergence of saddles, with the descents to their ends, by B3LYP-D4 in C-PCM water, in PySCF, 19 runs (26 atoms): 105 to 1,060 s each on 8 vCPUs (AMD EPYC, Intel Xeon).", "relaxation of the lowest candidates by B3LYP-D4 in C-PCM water, in PySCF, 5 runs (26 atoms): 287 to 433 s each on 8 vCPUs (AMD EPYC).", "vibrations by B3LYP-D4 in C-PCM water, in PySCF, 10 runs (13 to 26 atoms): 165 to 952 s each on 16 vCPUs (AMD EPYC, Intel Xeon).", "def2-TZVPD single points in PySCF, in four functionals in SMD water, and in ωB97M-V also in C-PCM and a vacuum, 19 runs (4 to 26 atoms): 14 to 1,054 s each on 4 vCPUs (AMD EPYC, Intel Xeon).", "search by a learned potential (OrbMol-v2) plus a model of solvation, 2 runs (13 atoms): 172 to 248 s each on 16 vCPUs (AMD EPYC).", "relaxation of the lowest candidates by B3LYP-D4 in C-PCM water, in PySCF, 5 runs (4 to 13 atoms): 19 to 233 s each on 4 vCPUs (AMD EPYC, Intel Xeon).", "vibrations by B3LYP-D4 in C-PCM water, in PySCF, 4 runs (4 to 13 atoms): 12 to 175 s each on 4 vCPUs (AMD EPYC).", "search by a learned potential (OrbMol-v2) plus a model of solvation, 3 runs (4 to 9 atoms): 14 to 208 s each on 4 vCPUs (AMD EPYC)."]}